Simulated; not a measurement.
{"formula": "NdAlO3", "space_group": "R-3c", "property": "Seebeck coefficient against doping and temperature", "of": {"carriers": "electrons"}, "method": {"name": "Boltzmann equation at a constant relaxation time, on r²SCAN's bands with spin–orbit coupling", "program": "VASP 6.6.1 and BoltzTraP2 26.3.1", "known_error": "In our only tests with gaps over 1 eV in r²SCAN, on three oxides and TiCoSb, whose gaps reach 2.2 eV, it fell short of all 14 measured coefficients, typically by a third."}, "notes": ["The bands are VASP's, with its own PAW files, since our DFT code can't give spin–orbit coupling with the PAW files that we made to hold 4f in the core. So their gap without the coupling can differ from the ground state's.", "BoltzTraP2 interpolated the bands from 204 k-points that symmetry leaves distinct, and misses further points near the edges by about 2 meV.", "Each mass is that of one parabolic band with as many electrons and the same conductivity or Seebeck coefficient.", "The values without an axis are for grains of all orientations side by side.", "While one sign of carrier conducts, the coefficient depends on how the relaxation time changes with energy, and not on its length. The second set of values has scattering in proportion to the density of states, which in doped crystals missed measurements by more, nearly always falling short, and sometimes had the wrong sign.", "The highest power factor is sought among the dopings of 10¹⁷ to 10²¹ per cm³ that give the coefficient the carriers' own sign, and leave the Fermi level within 0.5 eV of the gap.", "Doping only moves the Fermi level in the static crystal's bands, which is crude at 10²¹ per cm³. Phonon drag and polarons are left out, and whether the crystal can be so doped or so heated isn't calculated.", "The remaining notes are on the crystal's structure and ground state.", "Nd is calculated as trivalent, with its 4f electrons held in the core, so their moment and levels are left out. Its PAW file is pslibrary's, regenerated with an added f projector that was set by agreement with VASP.", "The gap in r²SCAN is usually too narrow, but the 4f levels that are left out, above all Pr's and Tb's, can really lie inside a wide gap, and make the real one narrower still."], "values": {"net_doping_per_cm3": [1e+18, 1e+19, 1e+20, 1e+21], "seebeck_coefficient_microvolt_per_K": {"300 K": [-537, -342, -161, -39], "600 K": [-627, -430, -236, -75], "900 K": [-676, -478, -282, -106]}, "seebeck_coefficient_with_scattering_by_density_of_states_microvolt_per_K": {"300 K": [-466, -275, -124, -26], "600 K": [-578, -382, -197, -53], "900 K": [-633, -435, -242, -77]}, "seebeck_coefficient_by_axis_microvolt_per_K": {"a": {"300 K": [-537, -341, -160, -39], "600 K": [-627, -429, -235, -74], "900 K": [-675, -477, -281, -105]}, "c": {"300 K": [-537, -342, -162, -39], "600 K": [-629, -431, -238, -76], "900 K": [-678, -480, -284, -107]}}, "conductivity_over_relaxation_time_1e18_per_ohm_m_s": {"300 K": [0.03, 0.3, 3.2, 35], "600 K": [0.032, 0.32, 3.3, 34], "900 K": [0.033, 0.33, 3.4, 34]}, "conductivity_over_relaxation_time_by_axis_1e18_per_ohm_m_s": {"a": {"300 K": [0.031, 0.31, 3.2, 35], "600 K": [0.033, 0.33, 3.3, 35], "900 K": [0.034, 0.34, 3.4, 34]}, "c": {"300 K": [0.029, 0.29, 3.1, 34], "600 K": [0.032, 0.32, 3.2, 34], "900 K": [0.033, 0.33, 3.3, 34]}}, "fermi_level_above_the_conduction_band_bottom_eV": {"300 K": [-0.09, -0.03, 0.06, 0.28], "600 K": [-0.24, -0.12, 0.02, 0.27], "900 K": [-0.4, -0.22, -0.03, 0.26]}, "conductivity_mass_in_electron_masses": {"300 K": [0.93, 0.93, 0.89, 0.81], "600 K": [0.87, 0.87, 0.86, 0.82], "900 K": [0.85, 0.85, 0.84, 0.83]}, "seebeck_mass_in_electron_masses": {"300 K": [1.4, 1.4, 1.5, 1.3], "600 K": [1.4, 1.4, 1.4, 1.3], "900 K": [1.4, 1.4, 1.4, 1.3]}, "highest_power_factor_over_relaxation_time_1e10_W_per_m_K2_s": {"300 K": 8.5, "600 K": 23, "900 K": 40}, "doping_at_that_power_factor_per_cm3": {"300 K": 2e+20, "600 K": 4e+20, "900 K": 6e+20}, "seebeck_coefficient_at_that_power_factor_microvolt_per_K": {"300 K": -129, "600 K": -138, "900 K": -142}, "gap_of_these_bands_eV": 4.73}, "structure": {"cell": {"a": 5.335, "c": 12.914}, "sites": [["Nd", "6a", 0, 0, 0.25], ["Al", "6b", 0, 0, 0], ["O", "18e", 0.4514, 0, 0.25]], "relaxed_in": "r²SCAN", "starting_structure": "a calculated one from the Materials Project"}, "ground_state": {"method": "r²SCAN", "program": "our DFT code", "energy_above_hull_meV_per_atom": 0, "magnetic_order_without_4f_moments": "none"}, "notes_on_the_results": {"notes": ["The bands have a gap of 4.73 eV, against a gap of 4.76 eV without spin–orbit coupling. The 4f electrons of Nd are held in the core. That leaves out their moments, which would scatter the carriers, and their levels, which may lie in the gap and trap them.", "Within 0.3 eV of their bottom, the conduction bands have minima at Γ (one valley) and at Γ (one valley, 0.03 eV higher)."]}, "run_times": {"this_property": ["VASP, r²SCAN single point, 2 runs (10 atoms): 33 s (50 k-points, light settings) and 97 s (6×6×6 k-mesh) on 4 vCPUs (AMD EPYC).", "VASP, r²SCAN single point with band energies (10 atoms, 108 k-points, bands at 81 k-points): 3.1 min on 4 vCPUs (AMD EPYC).", "VASP, r²SCAN+SOC single point with band energies, 3 runs (10 atoms, 108 k-points): from 5.8 min (bands at 29 k-points) to 13 min (bands at 163 k-points) on 16 vCPUs (AMD EPYC), summing to 25 min.", "BoltzTraP2, band interpolation and Boltzmann transport (10 atoms, 11 bands, 204 irreducible k-points): 10 s on 4 vCPUs (AMD EPYC).", "BoltzTraP2, band interpolation and search for valleys (10 atoms, 11 bands, 204 irreducible k-points): 4 s on 4 vCPUs (AMD EPYC).", "Together these used 7.1 vCPU-hours."]}}